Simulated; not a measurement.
{"material": "amorphous Hf₀.₆P₀.₄O₂.₂ on Si", "family": "amorphous insulators on silicon, germanium and other cubic channels", "design": {"channel": "Si", "host": "Hf", "guest": "P", "share": 0.4, "nitrogen": 0}, "what": "one periodic stack of amorphous Hf₀.₆P₀.₄O₂.₂ and Si(001), with two interfaces", "formula": "Hf21O93P14Si88", "method": "A stack is periodic, with two abrupt interfaces on Si(001), and has no native oxide, interlayer, hydrogen or fixed charge. The insulator has just enough extra anions to take the electrons of the faces' cut bonds. The insulator was melted and quenched between the faces by the learned potential PET-MAD, with every mass set to 25 u, under restraints that keep the channel whole, its back bonds free of anions, the anions apart and the film unpolarised. Then r²SCAN relaxed it for up to about eight steps at one k-point, with the channel's inner planes held, and lined up the two sides by the potentials at their atoms. The insulator's edges are medians over 6 cells of the glass alone, which PET-MAD quenched and r²SCAN relaxed. They are from PBE0 with 1/ε∞ of exact exchange, in one snapshot of PET-MAD's zero-point and 300 K vibrations. The channel's edges are HSE06's at r²SCAN's lattice, with the valence edge raised as spin–orbit coupling raises r²SCAN's. The code is our DFT code, but for the channel's lattice and spin–orbit shift and the glass's ε∞, which are VASP's.", "check_against_measurements": {"summary": "This method failed its check, against internal photoemission from one group on 12 channels and photoemission from seven groups on silicon. Between channels, a change in the insulator's conduction edge over the channel's valence edge was 0.68 eV off (root mean square), where 0.5 was allowed and predicting no change gives 0.70. A change of insulator was 0.69 eV off for electrons, against 0.64, and 0.87 for holes, against 0.92. Without silica, both were about twice as far off as predicting no change. Against internal photoemission, the conduction edges of insulators other than silica lay 0.5 eV too low on silicon, on average, and 0.5 eV too high on germanium. Barriers for holes were 0.7 eV too high on average, and Al₂O₃'s and HfO₂'s on silicon 0.9 to 2.3 eV too high. Nine of the alloy channels weren't compared, SiGe among them. The channel's gap, which the barrier for electrons subtracts, is unchecked, as are the density, the permittivity and the bonds.", "properties": {}}, "caveats": ["The potential feels no long-range field, and it sets where the ions near the interface end up, and so the interface's dipole. Melting eight pairs again in r²SCAN moved their mean barriers by up to 0.7 eV, and the standard errors leave that out.", "A stack has a gap if r²SCAN gives it over 0.3 eV at its one k-point. The others are averaged in, and the mean is unsound if they are the majority.", "By our own rule, a cell is partly crystallised if its cations' strongest Bragg peak is over half a perfect crystal's. Glassy ones have 0.15 to 0.4 of it, and some lie between.", "The hybrid's gaps of these glasses can miss those of real films by about 2 eV either way. Silica's is 9.9 eV against a measured 8.9 (Afanas'ev and Stesmans, 2000)."], "against_photoemission": "This very pair wasn't compared. In the check's HfO₂ on Si, the insulator's conduction edge over the channel's valence edge is 0.65 eV below the median of 3 series of measurements (whose values span 0.1 eV), and the barrier for holes is 1.12 eV above the median of 6 series of measurements (whose values span 0.6 eV). In the check's Hf₀.₇Si₀.₃O₂ on Si, the insulator's conduction edge over the channel's valence edge is 0.37 eV below the median of 2 series of measurements (whose values span 0.5 eV), and the barrier for holes is 1.20 eV above the median of 2 series of measurements (whose values span 0.6 eV). In the check's Hf₀.₉Si₀.₁O₂ on Si, the insulator's conduction edge over the channel's valence edge is 0.25 eV below one group's measured value, and the barrier for holes is 0.63 eV above one group's measured value. This design may miss by another amount.", "this_stack": {"electron_barrier_ev": 2.364, "hole_barrier_ev": 4.09, "r2scan_gap_at_one_k_point_ev": 0.097}, "mean_of_all_stacks": {"electron_barrier_ev": 2.097, "hole_barrier_ev": 4.358, "percent_with_a_gap": 60.0}, "partly_crystallised": false, "strongest_bragg_peak_of_the_cations": 0.264, "mean_atom_of_the_channel_faces": {"bonds_to_insulator_anions": 2.125, "bonds_to_insulator_cations": 0.0, "bonds_along_the_face": 0.0, "share_with_under_four_bonds": 0.0}, "largest_force_left_ev_angstrom": 1.267, "quench_ps": 14.1, "structure_from_learned_potential": {"lattice_angstrom": [[10.88, 0.0, 0.0], [0.0, 10.88, 0.0], [0.0, 0.0, 33.783]], "sites_fractional": [["Si", 0.0244, 0.0074, 0.4045], ["Si", 0.2292, 0.2163, 0.4034], ["Si", 0.9678, 0.482, 0.4032], ["Si", 0.2608, 0.7753, 0.4036], ["Si", 0.4669, 0.9829, 0.4045], ["Si", 0.7602, 0.277, 0.4029], ["Si", 0.5269, 0.5142, 0.4013], ["Si", 0.7351, 0.7181, 0.4043], ["Si", 0.1219, 0.3718, 0.3664], ["Si", 0.3679, 0.1178, 0.3594], ["Si", 0.1267, 0.8768, 0.3592], ["Si", 0.3726, 0.6246, 0.3657], ["Si", 0.6284, 0.3781, 0.3579], ["Si", 0.8724, 0.1214, 0.367], ["Si", 0.6234, 0.8733, 0.3675], ["Si", 0.8693, 0.6193, 0.3591], ["Si", 0.9973, 0.2472, 0.3244], ["Si", 0.2478, 0.998, 0.319], ["Si", 0.9985, 0.7484, 0.322], ["Si", 0.2478, 0.4979, 0.3249], ["Si", 0.4975, 0.2478, 0.3221], ["Si", 0.7477, 0.9981, 0.3252], ["Si", 0.4992, 0.7499, 0.3243], ["Si", 0.7495, 0.4996, 0.3185], ["Si", 0.125, 0.125, 0.2818], ["Si", 0.375, 0.375, 0.2818], ["Si", 0.125, 0.625, 0.2818], ["Si", 0.375, 0.875, 0.2818], ["Si", 0.625, 0.125, 0.2818], ["Si", 0.875, 0.375, 0.2818], ["Si", 0.625, 0.625, 0.2818], ["Si", 0.875, 0.875, 0.2818], ["Si", 0.0, 0.0, 0.2415], ["Si", 0.25, 0.25, 0.2415], ["Si", 0.0, 0.5, 0.2415], ["Si", 0.25, 0.75, 0.2415], ["Si", 0.5, 0.0, 0.2415], ["Si", 0.75, 0.25, 0.2415], ["Si", 0.5, 0.5, 0.2415], ["Si", 0.75, 0.75, 0.2415], ["Si", 0.125, 0.375, 0.2013], ["Si", 0.375, 0.125, 0.2013], ["Si", 0.125, 0.875, 0.2013], ["Si", 0.375, 0.625, 0.2013], ["Si", 0.625, 0.375, 0.2013], ["Si", 0.875, 0.125, 0.2013], ["Si", 0.625, 0.875, 0.2013], ["Si", 0.875, 0.625, 0.2013], ["Si", 0.0, 0.25, 0.161], ["Si", 0.25, 0.0, 0.161], ["Si", 0.0, 0.75, 0.161], ["Si", 0.25, 0.5, 0.161], ["Si", 0.5, 0.25, 0.161], ["Si", 0.75, 0.0, 0.161], ["Si", 0.5, 0.75, 0.161], ["Si", 0.75, 0.5, 0.161], ["Si", 0.125, 0.125, 0.1208], ["Si", 0.375, 0.375, 0.1208], ["Si", 0.125, 0.625, 0.1208], ["Si", 0.375, 0.875, 0.1208], ["Si", 0.625, 0.125, 0.1208], ["Si", 0.875, 0.375, 0.1208], ["Si", 0.625, 0.625, 0.1208], ["Si", 0.875, 0.875, 0.1208], ["Si", 0.0002, 0.0013, 0.0828], ["Si", 0.2504, 0.2514, 0.0817], ["Si", 0.9916, 0.5036, 0.0793], ["Si", 0.2501, 0.7516, 0.0807], ["Si", 0.5003, 0.9994, 0.0795], ["Si", 0.7462, 0.2544, 0.0801], ["Si", 0.4986, 0.5047, 0.0809], ["Si", 0.7457, 0.7464, 0.08], ["Si", 0.1221, 0.3762, 0.0432], ["Si", 0.3806, 0.1345, 0.0405], ["Si", 0.1236, 0.8789, 0.0424], ["Si", 0.3845, 0.6396, 0.0414], ["Si", 0.6247, 0.3849, 0.0409], ["Si", 0.8778, 0.1271, 0.0437], ["Si", 0.6108, 0.8591, 0.04], ["Si", 0.8572, 0.617, 0.0363], ["Si", 0.0227, 0.229, 0.0024], ["Si", 0.2327, 0.0267, 0.0044], ["Si", 0.9722, 0.775, 0.0046], ["Si", 0.2665, 0.493, 0.0084], ["Si", 0.4741, 0.2933, 0.0007], ["Si", 0.7649, 0.9791, 0.0094], ["Si", 0.5227, 0.7384, 0.9793], ["Si", 0.7317, 0.5481, 0.9779], ["O", 0.5326, 0.4754, 0.6541], ["O", 0.5252, 0.4315, 0.8226], ["Hf", 0.3439, 0.0071, 0.6145], ["O", 0.8882, 0.1747, 0.8024], ["O", 0.7112, 0.7503, 0.7831], ["O", 0.527, 0.0127, 0.6295], ["O", 0.2191, 0.1342, 0.6345], ["O", 0.9432, 0.5706, 0.8104], ["O", 0.1729, 0.6116, 0.5565], ["P", 0.9754, 0.2148, 0.8342], ["O", 0.4959, 0.0776, 0.9127], ["O", 0.194, 0.567, 0.729], ["O", 0.3743, 0.6902, 0.7036], ["Hf", 0.6617, 0.9701, 0.9231], ["O", 0.0057, 0.4212, 0.7567], ["O", 0.1757, 0.7407, 0.4406], ["Hf", 0.8638, 0.5982, 0.892], ["O", 0.0767, 0.2552, 0.688], ["Hf", 0.4566, 0.2701, 0.5672], ["O", 0.3006, 0.9751, 0.6826], ["O", 0.2741, 0.8442, 0.6038], ["Hf", 0.4919, 0.2511, 0.456], ["O", 0.1707, 0.7285, 0.6747], ["O", 0.2946, 0.3596, 0.6819], ["O", 0.1328, 0.9362, 0.9009], ["O", 0.9321, 0.1829, 0.8764], ["O", 0.3388, 0.0295, 0.754], ["O", 0.9769, 0.0528, 0.6525], ["O", 0.5854, 0.6566, 0.6134], ["Hf", 0.4874, 0.3321, 0.6909], ["O", 0.4851, 0.2784, 0.5113], ["O", 0.6028, 0.6742, 0.7039], ["O", 0.828, 0.39, 0.6546], ["O", 0.4364, 0.1506, 0.7018], ["Hf", 0.834, 0.2966, 0.9236], ["O", 0.298, 0.3423, 0.5869], ["O", 0.994, 0.9212, 0.4417], ["P", 0.1156, 0.6233, 0.9399], ["O", 0.8552, 0.1945, 0.7165], ["O", 0.4915, 0.6757, 0.7678], ["Hf", 0.9686, 0.942, 0.8774], ["O", 0.1282, 0.1274, 0.9925], ["O", 0.6157, 0.8922, 0.8683], ["O", 0.9719, 0.2751, 0.9603], ["P", 0.9294, 0.4419, 0.7939], ["O", 0.3903, 0.742, 0.9586], ["O", 0.7457, 0.4065, 0.9632], ["O", 0.5273, 0.4541, 0.5801], ["O", 0.8715, 0.8807, 0.9931], ["O", 0.4951, 0.7061, 0.8467], ["O", 0.167, 0.9434, 0.7992], ["P", 0.6018, 0.1319, 0.6221], ["Hf", 0.1861, 0.3238, 0.6292], ["Hf", 0.2572, 0.1266, 0.7972], ["Hf", 0.6004, 0.6002, 0.8134], ["O", 0.9937, 0.3591, 0.8281], ["P", 0.5262, 0.2868, 0.8303], ["O", 0.4974, 0.0666, 0.4417], ["O", 0.8197, 0.7471, 0.4419], ["O", 0.2957, 0.9733, 0.9654], ["Hf", 0.282, 0.856, 0.9216], ["O", 0.1054, 0.1596, 0.8312], ["O", 0.2155, 0.2557, 0.7609], ["Hf", 0.8747, 0.7575, 0.8128], ["O", 0.3735, 0.1045, 0.5693], ["O", 0.4856, 0.428, 0.4367], ["O", 0.8369, 0.9603, 0.9139], ["Hf", 0.9985, 0.7409, 0.4594], ["O", 0.4858, 0.9049, 0.8083], ["O", 0.9491, 0.7533, 0.8703], ["O", 0.8891, 0.9307, 0.8249], ["O", 0.3695, 0.8727, 0.4159], ["Hf", 0.8798, 0.2165, 0.6591], ["Hf", 0.7473, 0.2158, 0.7597], ["P", 0.1145, 0.8776, 0.7635], ["O", 0.081, 0.9688, 0.7312], ["O", 0.3621, 0.3892, 0.992], ["P", 0.4966, 0.8482, 0.8499], ["O", 0.7923, 0.633, 0.9431], ["O", 0.0046, 0.3039, 0.6135], ["O", 0.6147, 0.2966, 0.7303], ["O", 0.2216, 0.7903, 0.7458], ["O", 0.0018, 0.5654, 0.4405], ["P", 0.7001, 0.7134, 0.6371], ["O", 0.5013, 0.9275, 0.7146], ["O", 0.683, 0.0419, 0.7663], ["O", 0.1119, 0.5049, 0.6384], ["O", 0.5907, 0.6018, 0.9817], ["O", 0.0274, 0.5404, 0.9184], ["O", 0.4967, 0.2955, 0.8814], ["O", 0.2004, 0.6887, 0.9117], ["O", 0.6735, 0.2432, 0.4391], ["P", 0.0344, 0.6429, 0.5556], ["O", 0.6954, 0.0559, 0.9752], ["P", 0.3974, 0.0226, 0.7127], ["O", 0.0115, 0.7872, 0.772], ["Hf", 0.2074, 0.6801, 0.6136], ["O", 0.5146, 0.2682, 0.9539], ["O", 0.8689, 0.3748, 0.4154], ["P", 0.4916, 0.6255, 0.7245], ["O", 0.626, 0.6197, 0.4155], ["O", 0.3104, 0.2516, 0.4407], ["O", 0.8058, 0.6257, 0.6334], ["O", 0.7216, 0.1274, 0.6452], ["O", 0.796, 0.4032, 0.7871], ["Hf", 0.16, 0.3783, 0.7238], ["Hf", 0.9386, 0.4802, 0.6197], ["O", 0.3699, 0.5885, 0.6164], ["P", 0.4998, 0.5347, 0.615], ["O", 0.9993, 0.7172, 0.5185], ["Hf", 0.6027, 0.8888, 0.7628], ["O", 0.3982, 0.2245, 0.8196], ["O", 0.1213, 0.1177, 0.4158], ["O", 0.6837, 0.1906, 0.909], ["O", 0.6075, 0.8248, 0.951], ["O", 0.463, 0.4899, 0.7277], ["O", 0.0437, 0.7257, 0.9632], ["O", 0.1882, 0.546, 0.9699], ["O", 0.6188, 0.1632, 0.5787], ["O", 0.8313, 0.4225, 0.8848], ["Hf", 0.1192, 0.073, 0.6818], ["O", 0.7413, 0.6381, 0.8478], ["P", 0.2325, 0.6895, 0.7123], ["P", 0.5429, 0.2077, 0.9141], ["O", 0.3833, 0.8865, 0.8733], ["O", 0.5175, 0.2419, 0.636], ["O", 0.9506, 0.5292, 0.5602], ["O", 0.023, 0.7147, 0.5955]]}, "structure_after_r2scan": {"lattice_angstrom": [[10.88, 0.0, 0.0], [0.0, 10.88, 0.0], [0.0, 0.0, 33.783]], "sites_fractional": [["Si", 0.0274, 0.008, 0.4054], ["Si", 0.2311, 0.2175, 0.4029], ["Si", 0.9696, 0.4832, 0.4032], ["Si", 0.2625, 0.7771, 0.4043], ["Si", 0.468, 0.9849, 0.4042], ["Si", 0.7614, 0.2785, 0.4046], ["Si", 0.5287, 0.5153, 0.4034], ["Si", 0.7377, 0.7192, 0.4044], ["Si", 0.1231, 0.3731, 0.3659], ["Si", 0.3698, 0.1195, 0.3587], ["Si", 0.1269, 0.8762, 0.3594], ["Si", 0.3739, 0.6247, 0.3663], ["Si", 0.6276, 0.3776, 0.359], ["Si", 0.8733, 0.1223, 0.3675], ["Si", 0.625, 0.8746, 0.3673], ["Si", 0.8709, 0.6204, 0.3589], ["Si", 0.9978, 0.2476, 0.3248], ["Si", 0.2482, 0.9981, 0.3196], ["Si", 0.9992, 0.749, 0.3219], ["Si", 0.2494, 0.4991, 0.3249], ["Si", 0.4989, 0.2491, 0.3221], ["Si", 0.7491, 0.9992, 0.3252], ["Si", 0.5, 0.7501, 0.3249], ["Si", 0.7491, 0.4991, 0.3194], ["Si", 0.125, 0.125, 0.2818], ["Si", 0.375, 0.375, 0.2818], ["Si", 0.125, 0.625, 0.2818], ["Si", 0.375, 0.875, 0.2818], ["Si", 0.625, 0.125, 0.2818], ["Si", 0.875, 0.375, 0.2818], ["Si", 0.625, 0.625, 0.2818], ["Si", 0.875, 0.875, 0.2818], ["Si", 0.0, 0.0, 0.2415], ["Si", 0.25, 0.25, 0.2415], ["Si", 0.0, 0.5, 0.2415], ["Si", 0.25, 0.75, 0.2415], ["Si", 0.5, 0.0, 0.2415], ["Si", 0.75, 0.25, 0.2415], ["Si", 0.5, 0.5, 0.2415], ["Si", 0.75, 0.75, 0.2415], ["Si", 0.125, 0.375, 0.2013], ["Si", 0.375, 0.125, 0.2013], ["Si", 0.125, 0.875, 0.2013], ["Si", 0.375, 0.625, 0.2013], ["Si", 0.625, 0.375, 0.2013], ["Si", 0.875, 0.125, 0.2013], ["Si", 0.625, 0.875, 0.2013], ["Si", 0.875, 0.625, 0.2013], ["Si", 0.0, 0.25, 0.161], ["Si", 0.25, 0.0, 0.161], ["Si", 0.0, 0.75, 0.161], ["Si", 0.25, 0.5, 0.161], ["Si", 0.5, 0.25, 0.161], ["Si", 0.75, 0.0, 0.161], ["Si", 0.5, 0.75, 0.161], ["Si", 0.75, 0.5, 0.161], ["Si", 0.125, 0.125, 0.1208], ["Si", 0.375, 0.375, 0.1208], ["Si", 0.125, 0.625, 0.1208], ["Si", 0.375, 0.875, 0.1208], ["Si", 0.625, 0.125, 0.1208], ["Si", 0.875, 0.375, 0.1208], ["Si", 0.625, 0.625, 0.1208], ["Si", 0.875, 0.875, 0.1208], ["Si", 0.0033, 0.9985, 0.0835], ["Si", 0.2489, 0.2546, 0.0808], ["Si", 0.9936, 0.5043, 0.0792], ["Si", 0.2541, 0.7489, 0.0816], ["Si", 0.4993, 0.0006, 0.0788], ["Si", 0.7452, 0.2564, 0.0791], ["Si", 0.5146, 0.4947, 0.0782], ["Si", 0.7428, 0.7513, 0.0786], ["Si", 0.125, 0.384, 0.0402], ["Si", 0.373, 0.1298, 0.04], ["Si", 0.1283, 0.8766, 0.0435], ["Si", 0.393, 0.634, 0.0444], ["Si", 0.6409, 0.3747, 0.0287], ["Si", 0.8827, 0.13, 0.0462], ["Si", 0.6195, 0.8757, 0.0361], ["Si", 0.863, 0.6229, 0.0371], ["Si", 0.0194, 0.2325, 0.0033], ["Si", 0.2225, 0.0253, 0.0035], ["Si", 0.9812, 0.776, 0.0054], ["Si", 0.279, 0.4978, 0.0071], ["Si", 0.4677, 0.2826, 0.0006], ["Si", 0.7839, 0.9912, 0.0052], ["Si", 0.5686, 0.7717, 0.9735], ["Si", 0.7377, 0.5494, 0.9827], ["O", 0.5186, 0.446, 0.6572], ["O", 0.5173, 0.3994, 0.8271], ["Hf", 0.3377, 0.9844, 0.6235], ["O", 0.8341, 0.158, 0.8023], ["O", 0.7263, 0.6866, 0.7818], ["O", 0.5255, 0.9817, 0.6341], ["O", 0.2227, 0.1177, 0.6444], ["O", 0.9718, 0.5422, 0.813], ["O", 0.1769, 0.5995, 0.5568], ["P", 0.9242, 0.1874, 0.8357], ["O", 0.4521, 0.0461, 0.9132], ["O", 0.1835, 0.5309, 0.7363], ["O", 0.3715, 0.6379, 0.7109], ["Hf", 0.7311, 0.9662, 0.9143], ["O", 0.9772, 0.3866, 0.7572], ["O", 0.1786, 0.7419, 0.4415], ["Hf", 0.8952, 0.5733, 0.8961], ["O", 0.0677, 0.2527, 0.6872], ["Hf", 0.451, 0.2381, 0.5686], ["O", 0.2792, 0.9551, 0.6929], ["O", 0.2683, 0.823, 0.6122], ["Hf", 0.4928, 0.2524, 0.4568], ["O", 0.174, 0.6834, 0.6786], ["O", 0.2912, 0.3329, 0.6906], ["O", 0.1946, 0.9681, 0.8765], ["O", 0.8733, 0.1747, 0.8771], ["O", 0.3251, 0.0017, 0.7659], ["O", 0.9939, 0.0296, 0.6514], ["O", 0.5891, 0.6194, 0.6143], ["Hf", 0.4854, 0.2927, 0.6945], ["O", 0.4718, 0.257, 0.5129], ["O", 0.5948, 0.6549, 0.7104], ["O", 0.8275, 0.358, 0.6484], ["O", 0.4224, 0.1203, 0.712], ["Hf", 0.8025, 0.2729, 0.9323], ["O", 0.3056, 0.3182, 0.5939], ["O", 0.9979, 0.9221, 0.4427], ["P", 0.1438, 0.6473, 0.9399], ["O", 0.8824, 0.1451, 0.7112], ["O", 0.4956, 0.6293, 0.7743], ["Hf", 0.0198, 0.9088, 0.8652], ["O", 0.1239, 0.1322, 0.9919], ["O", 0.6415, 0.8905, 0.8679], ["O", 0.9528, 0.2732, 0.9626], ["P", 0.9173, 0.4258, 0.7962], ["O", 0.4442, 0.7899, 0.9492], ["O", 0.7212, 0.3989, 0.9738], ["O", 0.5271, 0.4184, 0.5832], ["O", 0.8901, 0.8884, 0.993], ["O", 0.5451, 0.6882, 0.8474], ["O", 0.1409, 0.8965, 0.8026], ["P", 0.6003, 0.0988, 0.6242], ["Hf", 0.1889, 0.3019, 0.6348], ["Hf", 0.2269, 0.0882, 0.8077], ["Hf", 0.632, 0.554, 0.8167], ["O", 0.9649, 0.3253, 0.8277], ["P", 0.4958, 0.2565, 0.8331], ["O", 0.5005, 0.0704, 0.4408], ["O", 0.8238, 0.7483, 0.4418], ["O", 0.2585, 0.9613, 0.9629], ["Hf", 0.3252, 0.8938, 0.914], ["O", 0.0453, 0.1119, 0.8325], ["O", 0.1749, 0.1967, 0.7633], ["Hf", 0.8808, 0.7211, 0.8144], ["O", 0.3639, 0.0764, 0.5768], ["O", 0.4913, 0.4326, 0.4402], ["O", 0.9033, 0.939, 0.9077], ["Hf", 0.0019, 0.7411, 0.4603], ["O", 0.5494, 0.8726, 0.8017], ["O", 0.9838, 0.7266, 0.8664], ["O", 0.8913, 0.8976, 0.8227], ["O", 0.3687, 0.8774, 0.4158], ["Hf", 0.8861, 0.1868, 0.6529], ["Hf", 0.7536, 0.126, 0.7483], ["P", 0.1016, 0.837, 0.7637], ["O", 0.0701, 0.934, 0.7333], ["O", 0.3688, 0.3904, 0.9894], ["P", 0.5366, 0.8291, 0.845], ["O", 0.8168, 0.6065, 0.9458], ["O", 0.0142, 0.2765, 0.611], ["O", 0.6296, 0.2344, 0.7256], ["O", 0.2184, 0.7576, 0.7481], ["O", 0.0054, 0.5675, 0.4402], ["P", 0.7057, 0.681, 0.6344], ["O", 0.475, 0.8924, 0.7225], ["O", 0.7227, 0.9501, 0.7407], ["O", 0.1113, 0.483, 0.6368], ["O", 0.6081, 0.6275, 0.9827], ["O", 0.0718, 0.5499, 0.9175], ["O", 0.4626, 0.2638, 0.8836], ["O", 0.2164, 0.7327, 0.9138], ["O", 0.6763, 0.2472, 0.4414], ["P", 0.0384, 0.6288, 0.5553], ["O", 0.7523, 0.0721, 0.9656], ["P", 0.3786, 0.9929, 0.7236], ["O", 0.0013, 0.7423, 0.7671], ["Hf", 0.2066, 0.6549, 0.616], ["O", 0.5008, 0.2316, 0.955], ["O", 0.8695, 0.3779, 0.4155], ["P", 0.4926, 0.5843, 0.7314], ["O", 0.6291, 0.6211, 0.4155], ["O", 0.3144, 0.2569, 0.4392], ["O", 0.8105, 0.5932, 0.6315], ["O", 0.7284, 0.0919, 0.6423], ["O", 0.7769, 0.4287, 0.7948], ["Hf", 0.147, 0.3428, 0.7309], ["Hf", 0.9439, 0.4511, 0.6157], ["O", 0.371, 0.5659, 0.6156], ["P", 0.4959, 0.502, 0.617], ["O", 0.0033, 0.7089, 0.5197], ["Hf", 0.6189, 0.8116, 0.7515], ["O", 0.356, 0.212, 0.8224], ["O", 0.126, 0.1172, 0.4157], ["O", 0.6514, 0.1545, 0.9054], ["O", 0.6781, 0.834, 0.9478], ["O", 0.4871, 0.4468, 0.7321], ["O", 0.0516, 0.728, 0.9641], ["O", 0.2276, 0.5779, 0.969], ["O", 0.608, 0.1298, 0.5804], ["O", 0.8385, 0.4041, 0.8974], ["Hf", 0.1081, 0.0633, 0.6908], ["O", 0.7684, 0.6113, 0.8531], ["P", 0.2293, 0.6483, 0.7176], ["P", 0.5123, 0.1702, 0.9142], ["O", 0.4115, 0.869, 0.8594], ["O", 0.5238, 0.209, 0.6412], ["O", 0.9561, 0.5125, 0.5577], ["O", 0.023, 0.6938, 0.5964]]}, "definitions": "The barrier for holes is the channel's valence edge less the insulator's, and that for electrons is the insulator's conduction edge less the channel's. By our own rule, the glass's valence edge passes over one filled level for every 20 anions, which in oxides usually puts it 0.2 to 0.7 eV under the highest, and with nitrogen can put it further. Its conduction edge passes over up to as many empty levels that are spread over fewer than ten atoms.", "run_times": ["r²SCAN and HSE06 on the channel's crystal in our DFT code (8 atoms): 26 s on 16 vCPUs (Intel Xeon).", "melt, quench and vibrations of the glass with PET-MAD, 6 runs (96 atoms): 1,953 to 2,842 s each on 4 vCPUs (AMD EPYC).", "r²SCAN relaxation of the glass in our DFT code, 6 runs (96 atoms): 174 to 412 s each on 16 vCPUs (AMD EPYC, Intel Xeon).", "levels of the glass in our DFT code, once with HSE06 and twice with dielectric-dependent PBE0, 6 runs (96 atoms): 383 to 641 s each on 16 vCPUs (AMD EPYC, Intel Xeon).", "melt and quench of the insulator on the channel with PET-MAD, 10 runs (216 atoms): 699 to 1,502 s each on 16 vCPUs (AMD EPYC, Intel Xeon).", "r²SCAN relaxation of the stack in our DFT code, 10 runs (216 atoms): 139 to 702 s each on 16 vCPUs (AMD EPYC, Intel Xeon)."]}